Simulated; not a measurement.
{"title": "H* + H* → H₂(g), at the two atoms of one dimer (Si–H and Si–H) on Si(001)-2×1, with one Sb atom just under the site", "sort": "recombinative desorption", "process": "epitaxy on Si from the vapour, or its doping, pretreatment or contamination", "equation": "H* + H* → H₂(g)", "surface": "Si(001)-2×1, with one Sb atom just under the site: rows of dimers, eight to a cell. It is clean but for the reacting site. The site is the two atoms of one dimer (Si and Si), which each bear H. In the equation, * marks a group on the surface.", "series": [{"series": "recombinative desorption, as a guest atom changes (reaction: H* + H* → H₂(g); crystal: Si; face: (001)-2×1; cover of the other sites: none; at the two atoms of one dimer (Si–H and Si–H))", "what_changes": "a guest atom", "here": "with one Sb atom just under the site"}, {"series": "recombinative desorption, as the reaction changes (crystal: Si; face: (001)-2×1; cover of the other sites: none; site: the two atoms of one dimer; a guest atom: with one Sb atom just under the site)", "what_changes": "the reaction", "here": "H* + H* → H₂(g), at the two atoms of one dimer (Si–H and Si–H)"}, {"series": "recombinative desorption, as the cover of the other sites changes (reaction: H* + H* → H₂(g); crystal: Si; face: (001)-2×1; a guest atom: with one Sb atom just under the site; at the two atoms of one dimer (Si–H and Si–H))", "what_changes": "the cover of the other sites", "here": "none"}, {"series": "recombinative desorption, as the site changes (reaction: H* + H* → H₂(g); crystal: Si; face: (001)-2×1; cover of the other sites: none; a guest atom: with one Sb atom just under the site)", "what_changes": "the site", "here": "at the two atoms of one dimer (Si–H and Si–H)"}], "method": {"slab": "The slab has 7 atomic layers, and was built at the bulk's r²SCAN+rVV10 lattice constants. Its lowest two layers are held, as is the underside's ending of H. The top's reconstruction and cover were chosen, and weren't tested against others. For this record DFT relaxed all but the 64 held atoms of the slab's 146 (Si₁₁₁SbH₃₄), in a periodic cell of 15.37 by 15.37 Å at 90° (2.36 nm²) that is 22.5 Å high.", "dft": "Plane-wave PAW DFT in our DFT code, with a cutoff of 510 eV (around which the plane waves fade out), the single k-point (0.25, 0.25), Gaussian smearing of 0.02 eV and a dipole correction. Each gas is one molecule in a box, at the same cutoff. Structures were converged on r²SCAN+rVV10's own forces, to 0.03 eV/Å unless a doubt says otherwise, by our optimiser, in which a learned potential only chooses the next point. Each energy is then a single point with a search for lower electronic states, magnetic ones included. The values in HSE06-D3(BJ), rev-vdW-DF2 and RPBE are such single points on r²SCAN+rVV10's structures, and not those methods' own minima or saddles. RPBE has no dispersion term, so can put a state that dispersion binds, as it does a large adsorbed molecule, far too high.", "search": "Paths were searched with the potential PET-MAD (PET-MAD-S 1.6, learned from r²SCAN without spin), with D3(BJ) added. From 3 choices of reacting atoms it relaxed 102 poses with the bonds half made, tried to climb from 13 of them to saddles, and drove the bonds from 10 other starts, and found 23 paths, repeats included. 2 of the lowest paths were then tried in DFT. The record gives one that runs downhill from the gas if there is one, and otherwise the lowest, preferring those without side reactions. Each saddle has a negative curvature in DFT, and was followed down on both sides. A lower path, or another reaction altogether, may exist.", "zero_point_terms": "They are harmonic, from the vibrations of 8 atoms at and around the reacting bonds, with all the others held. Each is for r²SCAN+rVV10's own states, and needn't suit a method whose value is between others.", "warnings": "The optimiser's points go through the program's interface for dynamics, which can warn of a trajectory's energy whenever the search jumps to an unrelated structure. A real change of electronic state at a given structure shows against its single point, and is then listed as a doubt."}, "known_errors": ["This sort of step missed our check against measurements. Against 6 measured barriers to the desorption of H₂ from Si, Ge and diamond, and of HCl and HBr from Ge, with zero-point terms added and the lowest of our mechanisms for each, r²SCAN+rVV10 was off by 0.33 eV on average (15% of their mean size), and too high in 4. On the same structures the error was 0.34 eV (15%) in HSE06-D3(BJ), 0.43 eV (19%) in rev-vdW-DF2, 0.49 eV (21%) in RPBE. Of 8 differences over 0.3 eV between those cases, r²SCAN+rVV10 had the right sign in 8, and was off by 0.63 eV (39%) on average. Most of the references rest on desorption peaks with an assumed prefactor, and are uncertain by about 15%. The largest misses, on diamond, are each for one mechanism. ", "In 94 random steps of this kind, a second search with two to four times the tries found a path more than 0.1 eV lower, or one with no barrier, in 6, where barriers averaged 1.0 eV. Six slower ones hadn't ended, and neither search can find a mechanism that wasn't among its routes.", "On our structures, mostly of non-metals, VASP's single points repeated 133 of r²SCAN+rVV10's barriers to 0.008 eV on average (1% of their mean size), and 159 reaction energies to 0.012 eV (1%). A finer k-mesh moved such values by under 0.01 eV on average (under 1%), and by 0.17 eV at most.", "Energies are electronic ones, extrapolated to no smearing, with no zero-point, thermal or entropy terms and no spin–orbit coupling. They hold for this slab and coverage, and the slab's size wasn't varied for this case."], "doubts": ["Some of these results are doubtful; see the notes after them."], "reacting_bonds": {"site_and_mechanism": "the two groups join and leave", "bonds_to_form": ["H145–H146"], "bonds_to_break": ["Si11–H145", "Si12–H146"], "pairs_that_the_search_drew_together": ["Si12–H145"]}, "outcome": "One saddle was found on the path.", "values": [{"quantity": "barrier", "definition": "The energy of the saddle less that of the surface before the step.", "eV": {"r²SCAN+rVV10": 2.6, "HSE06-D3(BJ)": 2.57, "rev-vdW-DF2": 2.44, "RPBE": 2.45}, "agreement": "The slab's 3 methods with dispersion span 0.16 eV, or 6% of r²SCAN+rVV10's value.", "zero_point_term_to_add_eV": {"r²SCAN+rVV10": -0.1}}, {"quantity": "reverse barrier", "definition": "The energy of the saddle less that of the path's end.", "eV": {"r²SCAN+rVV10": 0.53, "HSE06-D3(BJ)": 0.54, "rev-vdW-DF2": 0.66, "RPBE": 0.69}, "agreement": "The slab's 3 methods with dispersion span 0.13 eV, or 25% of r²SCAN+rVV10's value.", "zero_point_term_to_add_eV": {"r²SCAN+rVV10": 0.02}}, {"quantity": "reaction energy", "definition": "The energy of the products apart less that of the surface before the step. It's negative where the step releases energy. The surface after is the lowest of 3 relaxed forms.", "eV": {"r²SCAN+rVV10": 2.13, "HSE06-D3(BJ)": 2.12, "rev-vdW-DF2": 1.85, "RPBE": 1.72}, "agreement": "The slab's 3 methods with dispersion agree on the sign, and span 0.28 eV, or 13% of r²SCAN+rVV10's value. RPBE, without dispersion, has the same sign as r²SCAN+rVV10.", "zero_point_term_to_add_eV": {"r²SCAN+rVV10": -0.16}}, {"quantity": "reaction energy before anything leaves", "definition": "The energy of the path's end less that of the surface before the step.", "eV": {"r²SCAN+rVV10": 2.07, "HSE06-D3(BJ)": 2.03, "rev-vdW-DF2": 1.78, "RPBE": 1.76}, "agreement": "The slab's 3 methods with dispersion agree on the sign, and span 0.29 eV, or 14% of r²SCAN+rVV10's value. RPBE, without dispersion, has the same sign as r²SCAN+rVV10.", "zero_point_term_to_add_eV": {"r²SCAN+rVV10": -0.12}}, {"quantity": "desorption energy of what leaves", "definition": "The energy of the products apart less that of the path's end. It includes the surface's relaxation afterwards, and no barrier to it was searched for.", "eV": {"r²SCAN+rVV10": 0.06, "HSE06-D3(BJ)": 0.1, "rev-vdW-DF2": 0.07, "RPBE": -0.04}, "agreement": "The slab's 3 methods with dispersion agree on the sign, and span 0.04 eV. RPBE, without dispersion, has the opposite sign to r²SCAN+rVV10.", "zero_point_term_to_add_eV": {"r²SCAN+rVV10": -0.04}}], "rate_constants": {"about": "log₁₀ of rates in s⁻¹ over one saddle at one site, by harmonic transition-state theory. Each takes its method's energies, and r²SCAN+rVV10's quantum vibrations of the atoms that the zero-point terms cover, with those under 50 cm⁻¹ raised to that. The spread is that of the methods with dispersion. It isn't the whole error, since tunnelling, other paths, anharmonic motion and the other atoms' entropy are left out. None is given where a barrier is too low for the theory, or from a molecule that the method binds by under 3kT. They haven't been checked against measurements, and aren't rates of growth or etching.", "tables": [{"of": "From the surface before the step over the saddle.", "rates": [{"celsius": 400, "log10_per_second": {"r²SCAN+rVV10": -5.5, "HSE06-D3(BJ)": -5.3, "rev-vdW-DF2": -4.3, "RPBE": -4.4}, "spread_in_decades": 1.2}, {"celsius": 600, "log10_per_second": {"r²SCAN+rVV10": -1.2, "HSE06-D3(BJ)": -1.0, "rev-vdW-DF2": -0.2, "RPBE": -0.3}, "spread_in_decades": 1.0}, {"celsius": 800, "log10_per_second": {"r²SCAN+rVV10": 1.6, "HSE06-D3(BJ)": 1.7, "rev-vdW-DF2": 2.4, "RPBE": 2.3}, "spread_in_decades": 0.8}, {"celsius": 1000, "log10_per_second": {"r²SCAN+rVV10": 3.5, "HSE06-D3(BJ)": 3.6, "rev-vdW-DF2": 4.1, "RPBE": 4.1}, "spread_in_decades": 0.6}]}]}, "notes": ["HSE06-D3(BJ)'s values are less sure, since the program warned of the surface before the step, the saddle, the path's end and the surface after the step (dispersion reference change)."], "states": {"about": "All of these are r²SCAN+rVV10's, unless a key names another method. An atom's number is its place in the cell, and a bonded neighbour is any atom within about 1.3 times the sum of the covalent radii, which at a saddle can be a mere contact. Energies count from the surface before the step, with any arriving gas far away. An imaginary wavenumber is from DFT's curvature along a direction that the optimiser's model gave, so its size is a lower limit. Stiff vibrations are the harmonic ones above 1300 cm⁻¹, of the atoms around the reacting bonds alone. Bader's charges are left out where their basins were doubtful, and on a slab with covalent bonds between like atoms, where their signs can mislead. Löwdin's are on another scale, and are too positive by the electrons that their orbitals miss, as their mean shows. Atoms' moments are Hirshfeld's. A slab's gap and edges are those of the whole thin slab at its k-points, surface states and underside included, so they aren't the material's own. Those points omit Γ, so they can overstate even the slab's gap, and serve only to compare states. Where a molecule has no bound empty level, its LUMO is a state of its box. The dipole is the whole cell's, and is positive where its positive end is on top.", "in_order": [{"state": "the surface before the step", "is": "a minimum", "energy_eV": 0.0, "lengths_Å": {"H145–H146": 3.48, "Si11–H145": 1.49, "Si12–H146": 1.49, "Si12–H145": 3.26}, "stiff_vibrations_per_cm": [2168, 2176], "bonded_neighbours_Å": {"Si11": "H145 1.49, Si27 2.35, Si12 2.40, Sb23 2.58", "Si12": "H146 1.49, Si28 2.35, Si24 2.37, Si11 2.40", "H145": "Si11 1.49", "H146": "Si12 1.49"}, "loewdin_charges_e": {"Si11": 0.15, "Si12": 0.16, "H145": -0.03, "H146": -0.03, "mean of all atoms": 0.04}, "moments_muB": {"cell": 1.0, "Si8": 0.55}, "gap_eV": {"r²SCAN+rVV10": 0.34, "HSE06-D3(BJ)": 0.64}, "band_edges_from_the_vacuum_eV": {"r²SCAN+rVV10": {"highest_filled": -5.05, "lowest_empty": -4.71}, "HSE06-D3(BJ)": {"highest_filled": -5.15, "lowest_empty": -4.51}}, "dipole_e_Å": -0.33}, {"state": "the path's start", "is": "a minimum", "energy_eV": 0.0, "lengths_Å": {"H145–H146": 3.49, "Si11–H145": 1.49, "Si12–H146": 1.49, "Si12–H145": 3.27}}, {"state": "the saddle", "is": "a saddle", "energy_eV": 2.6, "lengths_Å": {"H145–H146": 0.98, "Si11–H145": 2.06, "Si12–H146": 1.67, "Si12–H145": 1.74}, "angles_deg": {"Si11–H145–H146": 149, "Si12–H146–H145": 77}, "imaginary_wavenumber_per_cm": 882, "stiff_vibrations_per_cm": [1416, 1832], "bonded_neighbours_Å": {"Si11": "Si27 2.39, Si12 2.43, Sb23 2.61", "Si12": "H146 1.67, H145 1.74, Si28 2.33, Si24 2.36, Si11 2.43", "H145": "H146 0.98, Si12 1.74", "H146": "H145 0.98, Si12 1.67"}, "loewdin_charges_e": {"Si11": -0.19, "Si12": 0.25, "H145": 0.15, "H146": 0.05, "mean of all atoms": 0.04}, "moments_muB": {"cell": 1.0, "Si8": 0.55}, "gap_eV": {"r²SCAN+rVV10": 0.37, "HSE06-D3(BJ)": 0.69}, "dipole_e_Å": -0.31}, {"state": "the path's end", "is": "a minimum", "energy_eV": 2.07, "lengths_Å": {"H145–H146": 0.74, "Si11–H145": 5.34, "Si12–H146": 3.46, "Si12–H145": 3.76}, "stiff_vibrations_per_cm": [4372], "bonded_neighbours_Å": {"Si11": "Si12 2.33, Si27 2.40, Sb23 2.62", "Si12": "Si28 2.32, Si11 2.33, Si24 2.34", "H145": "H146 0.74", "H146": "H145 0.74"}, "loewdin_charges_e": {"Si11": -0.13, "Si12": 0.22, "H145": 0.06, "H146": 0.01, "mean of all atoms": 0.04}, "moments_muB": {"cell": 1.0, "Si8": 0.52}, "gap_eV": {"r²SCAN+rVV10": 0.35, "HSE06-D3(BJ)": 0.62}, "dipole_e_Å": -0.39}, {"state": "the surface after the step", "is": "a minimum", "bonded_neighbours_Å": {"Si11": "Si12 2.33, Si27 2.40, Sb23 2.62", "Si12": "Si28 2.32, Si11 2.33, Si24 2.34"}, "loewdin_charges_e": {"Si11": -0.12, "Si12": 0.21, "mean of all atoms": 0.04}, "moments_muB": {"cell": 1.0, "Si8": 0.51}, "gap_eV": {"r²SCAN+rVV10": 0.34, "HSE06-D3(BJ)": 0.62}, "band_edges_from_the_vacuum_eV": {"r²SCAN+rVV10": {"highest_filled": -5.11, "lowest_empty": -4.77}, "HSE06-D3(BJ)": {"highest_filled": -5.19, "lowest_empty": -4.57}}, "dipole_e_Å": -0.41}, {"state": "the leaving gas", "is": "a molecule of H₂", "lengths_Å": {"H145–H146": 0.74}, "stiff_vibrations_per_cm": [4429], "bonded_neighbours_Å": {"H145": "H146 0.74", "H146": "H145 0.74"}, "loewdin_charges_e": {"H145": 0.04, "H146": 0.04, "mean of all atoms": 0.04}, "homo_lumo_gap_eV": {"r²SCAN+rVV10": 10.91, "HSE06-D3(BJ)": 11.49}}]}, "structures": {"about": "Positions in Å of the reacting groups and the atoms that hold them, with the vacuum along +z. The slab is periodic in its plane, so two bonded atoms may be printed a cell apart. The minima and saddles are r²SCAN+rVV10's.", "the path's start": "Si11 8.44 7.85 15.09; Si12 10.84 7.70 15.01; Sb23 7.77 5.65 13.92; Si24 11.43 5.75 13.81; Si27 7.82 9.71 13.80; Si28 11.44 9.59 13.75; H145 7.92 7.81 16.48; H146 11.41 7.73 16.39", "the saddle": "Si11 8.30 7.85 15.34; Si12 10.63 7.70 14.68; Sb23 7.78 5.71 13.94; Si24 11.43 5.68 13.78; Si27 7.83 9.65 13.83; Si28 11.45 9.67 13.73; H145 10.10 7.76 16.34; H146 11.08 7.72 16.30", "the path's end": "Si11 8.30 7.86 15.38; Si12 10.47 7.71 14.56; Sb23 7.76 5.71 13.96; Si24 11.44 5.72 13.81; Si27 7.83 9.64 13.84; Si28 11.46 9.64 13.76; H145 13.39 7.29 16.88; H146 13.49 7.65 16.23"}, "notes_on_the_results": {"doubts": ["At the top saddle the reacting dimer tilts as both of its neighbours in the row do, where the clean face's alternate. A second search, with the bare dimers tilted the other way, gave no sound path that was clearly lower."]}, "run_times": ["relaxations with the learned potential PET-MAD and D3(BJ) (146 atoms): 56 s on 8 vCPUs (AMD EPYC).", "r²SCAN+rVV10 relaxation in our DFT code, with the learned potential PET-MAD choosing the steps, 12 runs (144 to 146 atoms): 227 to 1,264 s each on 16 vCPUs (AMD EPYC, Intel Xeon).", "r²SCAN+rVV10 single point in our DFT code, with a search for lower electronic states, 18 runs (144 to 146 atoms): 146 to 992 s each on 16 vCPUs (AMD EPYC, Intel Xeon).", "search for the step's paths with the learned potential PET-MAD and D3(BJ), 2 runs (146 atoms): 1,157 to 1,285 s each on 16 vCPUs (AMD EPYC).", "r²SCAN+rVV10 search for saddles and their ends in our DFT code, with the learned potential PET-MAD choosing the steps, 2 runs (146 atoms): 1,973 to 2,195 s each on 16 vCPUs (AMD EPYC).", "r²SCAN+rVV10 relaxation of a molecule in our DFT code, with the learned potential PET-MAD choosing the steps, 2 runs (2 atoms): 17 to 30 s each on 8 vCPUs (Intel Xeon).", "r²SCAN+rVV10 single point of a molecule in our DFT code, with a search for lower electronic states, 2 runs (2 atoms): 21 to 68 s each on 8 vCPUs (Intel Xeon).", "rev-vdW-DF2 single point of a molecule in our DFT code, with a search for lower electronic states, 2 runs (2 atoms): 15 to 20 s each on 8 vCPUs (AMD EPYC, Intel Xeon).", "RPBE single point of a molecule in our DFT code, with a search for lower electronic states, 2 runs (2 atoms): 10 to 11 s each on 8 vCPUs (AMD EPYC).", "HSE06-D3(BJ) single point of a molecule in our DFT code, with a search for lower electronic states, 2 runs (2 atoms): 18 to 19 s each on 8 vCPUs (AMD EPYC, Intel Xeon).", "rev-vdW-DF2 single point in our DFT code, with a search for lower electronic states, 2 runs (146 atoms): 128 to 171 s each on 16 vCPUs (AMD EPYC, Intel Xeon).", "RPBE single point in our DFT code, with a search for lower electronic states, 2 runs (146 atoms): 105 to 118 s each on 16 vCPUs (AMD EPYC, Intel Xeon).", "HSE06-D3(BJ) single point in our DFT code, with a search for lower electronic states (146 atoms): 31 s on one H200.", "rev-vdW-DF2 single points on 3 structures in our DFT code, with a search for lower electronic states, 2 runs (146 atoms): 451 to 935 s each on 16 vCPUs (AMD EPYC, Intel Xeon).", "RPBE single points on 3 structures in our DFT code, with a search for lower electronic states, 2 runs (146 atoms): 263 to 363 s each on 16 vCPUs (AMD EPYC).", "HSE06-D3(BJ) single points on 3 structures in our DFT code, with a search for lower electronic states (146 atoms): 66 s on one H200.", "r²SCAN+rVV10 force constants by finite differences in our DFT code, 8 runs (144 to 146 atoms): 1,041 to 2,422 s each on 16 vCPUs (AMD EPYC, Intel Xeon).", "r²SCAN+rVV10 force constants by finite differences in our DFT code, 2 runs (2 atoms): 35 to 43 s each on 8 vCPUs (AMD EPYC, Intel Xeon).", "HSE06-D3(BJ) single point in our DFT code, with a search for lower electronic states (146 atoms): 550 s on 16 vCPUs (AMD EPYC).", "HSE06-D3(BJ) single points on 3 structures in our DFT code, with a search for lower electronic states (146 atoms): 1,630 s on 16 vCPUs (AMD EPYC)."]}